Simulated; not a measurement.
{"material": "amorphous Si₄₉Te₅₁", "nominal_atomic_percent": {"Si": 49.0, "Te": 51.0}, "how_its_cells_were_made": "A learned potential (a NEP) cooled 6 melts of about 100 atoms (starting temperature 1200 K) at 0.7 K/ps, under 0.3 GPa, and another, PET-MAD, annealed them. VASP, in r²SCAN+rVV10 without spin, then relaxed each glass's atoms and volume at 0 K. The melts were cooled under a load, which was chosen to bring six trial glasses near their measured densities. So fast a quench leaves more disorder than a real glass has, and the composition may really crystallise or unmix.", "cell": "Number 2 of 6. One cell's values scatter about the glass's.", "atoms_in_the_cell": {"Si": 49, "Te": 51}, "structure": {"method": "A learned potential's quench, last relaxed in r²SCAN+rVV10 by our DFT code.", "cubic_cell_side_angstrom": 14.645, "positions_angstrom": {"Si": [[10.45, 1.58, 9.06], [11.25, 4.28, 4.09], [9.74, 12.42, 8.18], [1.09, 8.0, 5.29], [7.99, 11.42, 13.77], [8.74, 3.88, 6.23], [3.06, 6.16, 7.93], [8.07, 7.63, 12.28], [13.05, 10.28, 6.74], [0.58, 14.03, 0.81], [7.33, 2.06, 10.7], [8.75, 11.32, 10.04], [13.55, 7.72, 4.36], [1.28, 8.98, 9.2], [8.38, 0.34, 11.95], [7.32, 9.16, 13.9], [5.4, 8.96, 2.3], [1.63, 6.66, 9.7], [0.87, 3.75, 11.87], [8.1, 5.32, 12.92], [12.05, 11.77, 8.29], [9.47, 0.04, 7.59], [2.03, 5.89, 5.85], [12.93, 11.7, 4.86], [13.31, 5.42, 3.98], [12.51, 11.07, 10.47], [7.2, 0.5, 7.16], [14.25, 10.29, 1.27], [2.07, 12.72, 14.21], [4.73, 3.31, 6.2], [10.8, 2.76, 5.86], [9.13, 3.31, 9.88], [0.54, 11.95, 4.17], [12.67, 13.96, 5.55], [0.7, 9.68, 7.01], [1.5, 10.57, 2.6], [2.58, 8.84, 3.7], [12.68, 9.01, 2.53], [10.58, 0.44, 5.54], [3.07, 11.89, 1.51], [6.91, 2.45, 5.82], [5.02, 10.8, 0.97], [1.06, 13.97, 3.11], [0.88, 1.56, 14.62], [0.97, 11.37, 12.58], [6.63, 2.83, 14.42], [10.45, 10.52, 11.5], [13.55, 4.51, 1.84], [3.04, 1.64, 13.57]], "Te": [[4.85, 9.54, 4.68], [14.14, 0.95, 4.25], [7.07, 12.65, 11.57], [4.02, 5.01, 4.44], [9.1, 5.61, 4.41], [3.91, 8.52, 8.03], [14.28, 5.14, 10.2], [13.77, 2.25, 12.96], [8.54, 11.49, 6.11], [4.46, 2.5, 0.92], [3.62, 13.85, 3.05], [11.05, 10.74, 3.43], [11.45, 3.1, 1.85], [1.12, 3.27, 1.86], [1.51, 2.24, 8.1], [6.88, 12.51, 1.09], [10.2, 4.18, 12.01], [7.61, 9.56, 8.64], [7.2, 1.72, 3.41], [10.48, 7.99, 11.65], [13.81, 12.89, 11.66], [11.97, 8.03, 6.33], [12.29, 2.91, 7.91], [3.45, 7.38, 1.79], [8.47, 1.03, 14.34], [4.9, 9.7, 13.35], [9.26, 14.44, 3.51], [13.14, 12.63, 1.16], [6.33, 7.84, 10.47], [3.88, 13.96, 13.01], [0.02, 9.29, 13.65], [1.88, 5.23, 13.67], [10.79, 0.09, 11.14], [5.72, 0.84, 9.23], [7.79, 8.42, 1.68], [8.8, 5.24, 8.35], [11.25, 7.38, 1.25], [6.06, 3.84, 12.06], [0.09, 4.28, 5.77], [4.92, 4.55, 8.39], [1.97, 11.77, 6.29], [13.58, 6.28, 0.05], [10.45, 11.79, 13.69], [3.14, 6.79, 11.74], [2.53, 10.68, 10.68], [3.29, 1.19, 6.34], [13.53, 8.82, 10.25], [2.75, 2.28, 11.02], [13.44, 13.85, 7.98], [7.69, 4.91, 0.74], [6.18, 13.04, 6.23]]}}, "density": {"method": "The volume that VASP's r²SCAN+rVV10 gave after the learned potential's quench.", "known_error": "It was about 4% under the measured density in 32 chalcogenide glasses and films.", "g_per_cm3": 4.17}, "thermal_conductivity": {"method": "Calculated by the harmonic theory of Allen and Feldman, in r²SCAN+rVV10 without spin, by our plane-wave PAW DFT code. That relaxed the cell's atoms again at its volume, to 0.003 eV/Å, and found its force constants by perturbation theory, at 300 eV and Γ. They were interpolated to 4×4×4 wavevectors, with the long-ranged forces of the Born charges. A mode's diffusivity sums its couplings to the others by the heat flux, and we gave that sum's delta function a Gaussian's standard deviation of 0.48 meV, which is four spacings of the lower half of the modes. The modes have Bose–Einstein statistics, and the structure is frozen at every temperature. Anharmonicity, the long free paths of sound waves, any electrons' heat and a film's interfaces are left out.", "known_error": "It usually reads low, and it failed its check on changes. For about 35 chalcogenide glasses and films at room temperature, it gave a median of about 0.75 of the measured value, and 0.6 to 1.15 for eight in ten. Most bulk selenides read about 0.7, as did Ge₂Sb₂Te₅, the best-measured film, while one laboratory's films and two Te-rich glasses mostly read high. It followed the changes among bulk Ge–Ga–Se glasses, but among like tellurides it did worse than assuming none. Other temperatures are unchecked, and many such glasses soften or crystallise below 600 K.", "at_300_k_w_per_m_k": 0.138, "along_x_y_and_z_at_300_k_w_per_m_k": [0.125, 0.146, 0.143], "by_temperature_w_per_m_k": {"100 K": 0.118, "150 K": 0.128, "200 K": 0.133, "250 K": 0.136, "300 K": 0.138, "400 K": 0.14, "500 K": 0.141, "600 K": 0.142}}, "dielectric_response": {"method": "Perturbation theory in r²SCAN+rVV10 by our DFT code, on one shifted k-point, with the ions' part from the harmonic modes at Γ. One soft mode can dominate that part in a cell.", "known_error": "These weren't checked against measurements, and defect levels in a quenched cell's gap can inflate them. In 99 chalcogenide cells the electronic constant was a median 6% above that of a method in VASP, and the static one 9%. In this cell, the program warned that the k-points may be too few for this response.", "electronic_dielectric_constant": 10.7, "static_dielectric_constant": 14.3, "mean_born_charges_e": {"Si": 0.95, "Te": -0.91}}, "run_times": ["r²SCAN+rVV10 relaxation, perturbation theory with a field and Allen–Feldman sums in our DFT code (100 atoms): 693 s on 16 vCPUs (AMD EPYC)."]}